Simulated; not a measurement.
{"material": "amorphous Ho₂O₃ on 4H-SiC", "family": "amorphous insulators on GaN and silicon carbide", "design": {"channel": "4H-SiC", "host": "Ho", "guest": null, "share": 0.5, "nitrogen": 0}, "what": "one periodic stack of partly crystallised Ho₂O₃ and 4H-SiC(0001), with two interfaces", "formula": "Ho36C120H24O66Si120", "method": "Quenched from the melt with the learned potential PET-MAD, and partly relaxed in r²SCAN (our DFT code) with the channel's inner planes held. The barriers use this stack's line-up, HSE06 edges for the channel, and dielectric-dependent PBE0 edges for the vibrating glass. The channel is two mirrored halves, whose backs are capped with hydrogen and face each other across a gap.", "check_against_measurements": {"summary": "Barriers for holes were compared with 18 photoemission values from three groups, mostly of simple oxides on GaN. A change of insulator within one group's values was 0.63 eV off, against 1.03 eV for predicting no change, but among the metal oxides alone it was hardly better than predicting no change. Barriers for electrons failed the same check (1.6 eV off, no better than no change), and oxynitrides, the interface's own dipole and the other properties are unchecked.", "properties": {"barrier for holes": {"bar": "missed, with an error in a change of 0.63 eV, where 0.5 was allowed and predicting no change gives 1.03", "least_change_taken_as_resolved": "0.65 eV"}}, "failed": {"barrier for electrons": "an error in a change of 1.63 eV, against a bar of 0.50 and 1.60 for predicting no change"}}, "known_limit": "Against 12 measured cases on GaN and SiC, ten of this method's conduction edges were within about 0.8 eV, as often high as low. MgO's was about 3 eV too low, and that of an oxide of Al and Ti 1.5 eV too high. So a change in the barrier for electrons between insulators was no better than predicting none. Where our DFT code holds a lanthanide's 4f shell in the core, it uses pslibrary's PAW files with an added f projector. That projector was set by agreement with VASP, so a repeat in VASP isn't wholly independent.", "caveats": ["The learned potential treated Ho as Y. DFT has Ho with its 4f shell in the core, so the edges leave out any 4f levels.", "By our own rule, a cell is partly crystallised if its cations' strongest Bragg peak is over half a perfect crystal's. Glassy ones have 0.15 to 0.4 of it, and some lie between.", "The hybrid's gaps of these glasses can miss those of real films by about 2 eV either way. Silica's is 9.9 eV against a measured 8.9 (Afanas'ev and Stesmans, 2000), and MgO's barriers on GaN are 2.3 eV for holes and 0.1 for electrons, against a measured 1.2 and 2.8 (Supardan and colleagues, 2019)."], "caution": "Some of these results are doubtful; see the notes after them.", "quench_ps": 13.8, "partly_crystallised": true, "strongest_bragg_peak_of_the_cations": 0.766, "barriers_ev": {"electrons": -0.693, "holes": 2.8}, "r2scan_gap_at_one_k_point_ev": 1.839, "largest_force_left_ev_angstrom": 0.135, "structure_from_learned_potential": {"lattice_angstrom": [[9.228, 5.328, 0.0], [-9.228, 5.328, 0.0], [0.0, 0.0, 45.464]], "sites_fractional": [["Si", 0.0025, 0.5009, 0.6032], ["Si", 0.1693, 0.8331, 0.6021], ["Si", 0.9977, 0.9992, 0.6042], ["Si", 0.165, 0.329, 0.6035], ["Si", 0.3322, 0.6633, 0.6006], ["Si", 0.3384, 0.163, 0.6023], ["Si", 0.4967, 0.4955, 0.604], ["Si", 0.6644, 0.8308, 0.6042], ["Si", 0.5, 0.9953, 0.6023], ["Si", 0.6697, 0.3356, 0.6021], ["Si", 0.8356, 0.6691, 0.6039], ["Si", 0.8314, 0.1637, 0.6045], ["C", 0.1661, 0.6657, 0.5881], ["C", 0.3348, 0.9971, 0.5882], ["C", 0.1675, 0.1633, 0.59], ["C", 0.3314, 0.4949, 0.5888], ["C", 0.501, 0.8302, 0.5883], ["C", 0.5015, 0.3332, 0.5888], ["C", 0.6655, 0.6645, 0.5904], ["C", 0.8314, 0.9981, 0.59], ["C", 0.6678, 0.1663, 0.5894], ["C", 0.8364, 0.5027, 0.5894], ["C", 0.0012, 0.8348, 0.5896], ["C", 0.9984, 0.3307, 0.5899], ["Si", 0.1662, 0.6664, 0.5471], ["Si", 0.3335, 0.9995, 0.5471], ["Si", 0.1665, 0.1658, 0.5479], ["Si", 0.333, 0.4986, 0.5474], ["Si", 0.5006, 0.833, 0.5472], ["Si", 0.5002, 0.3336, 0.5474], ["Si", 0.6662, 0.6662, 0.5482], ["Si", 0.8328, 0.9997, 0.548], ["Si", 0.6672, 0.1667, 0.5477], ["Si", 0.834, 0.5008, 0.5477], ["Si", 0.0, 0.8338, 0.5478], ["Si", 0.9994, 0.3327, 0.5479], ["C", 0.1667, 0.5, 0.5337], ["C", 0.3333, 0.8333, 0.5337], ["C", 0.1667, 1.0, 0.5337], ["C", 0.3333, 0.3333, 0.5337], ["C", 0.5, 0.6667, 0.5337], ["C", 0.5, 0.1667, 0.5337], ["C", 0.6667, 0.5, 0.5337], ["C", 0.8333, 0.8333, 0.5337], ["C", 0.6667, 1.0, 0.5337], ["C", 0.8333, 0.3333, 0.5337], ["C", 0.0, 0.6667, 0.5337], ["C", 0.0, 0.1667, 0.5337], ["Si", 0.1667, 0.5, 0.492], ["Si", 0.3333, 0.8333, 0.492], ["Si", 0.1667, 1.0, 0.492], ["Si", 0.3333, 0.3333, 0.492], ["Si", 0.5, 0.6667, 0.492], ["Si", 0.5, 0.1667, 0.492], ["Si", 0.6667, 0.5, 0.492], ["Si", 0.8333, 0.8333, 0.492], ["Si", 0.6667, 1.0, 0.492], ["Si", 0.8333, 0.3333, 0.492], ["Si", 0.0, 0.6667, 0.492], ["Si", 0.0, 0.1667, 0.492], ["C", 0.1667, 0.6667, 0.4781], ["C", 0.3333, 0.0, 0.4781], ["C", 0.1667, 0.1667, 0.4781], ["C", 0.3333, 0.5, 0.4781], ["C", 0.5, 0.8333, 0.4781], ["C", 0.5, 0.3333, 0.4781], ["C", 0.6667, 0.6667, 0.4781], ["C", 0.8333, 0.0, 0.4781], ["C", 0.6667, 0.1667, 0.4781], ["C", 0.8333, 0.5, 0.4781], ["C", 0.0, 0.8333, 0.4781], ["C", 0.0, 0.3333, 0.4781], ["Si", 0.1667, 0.6667, 0.4366], ["Si", 0.3333, 0.0, 0.4366], ["Si", 0.1667, 0.1667, 0.4366], ["Si", 0.3333, 0.5, 0.4366], ["Si", 0.5, 0.8333, 0.4366], ["Si", 0.5, 0.3333, 0.4366], ["Si", 0.6667, 0.6667, 0.4366], ["Si", 0.8333, 0.0, 0.4366], ["Si", 0.6667, 0.1667, 0.4366], ["Si", 0.8333, 0.5, 0.4366], ["Si", 0.0, 0.8333, 0.4366], ["Si", 0.0, 0.3333, 0.4366], ["C", 1.0, 0.5, 0.4229], ["C", 0.1667, 0.8333, 0.4229], ["C", 0.0, 0.0, 0.4229], ["C", 0.1667, 0.3333, 0.4229], ["C", 0.3333, 0.6667, 0.4229], ["C", 0.3333, 0.1667, 0.4229], ["C", 0.5, 0.5, 0.4229], ["C", 0.6667, 0.8333, 0.4229], ["C", 0.5, 1.0, 0.4229], ["C", 0.6667, 0.3333, 0.4229], ["C", 0.8333, 0.6667, 0.4229], ["C", 0.8333, 0.1667, 0.4229], ["Si", 1.0, 0.5, 0.3812], ["Si", 0.1667, 0.8333, 0.3812], ["Si", 0.0, 0.0, 0.3812], ["Si", 0.1667, 0.3333, 0.3812], ["Si", 0.3333, 0.6667, 0.3812], ["Si", 0.3333, 0.1667, 0.3812], ["Si", 0.5, 0.5, 0.3812], ["Si", 0.6667, 0.8333, 0.3812], ["Si", 0.5, 1.0, 0.3812], ["Si", 0.6667, 0.3333, 0.3812], ["Si", 0.8333, 0.6667, 0.3812], ["Si", 0.8333, 0.1667, 0.3812], ["C", 0.1667, 0.6667, 0.3674], ["C", 0.3333, 0.0, 0.3674], ["C", 0.1667, 0.1667, 0.3674], ["C", 0.3333, 0.5, 0.3674], ["C", 0.5, 0.8333, 0.3674], ["C", 0.5, 0.3333, 0.3674], ["C", 0.6667, 0.6667, 0.3674], ["C", 0.8333, 0.0, 0.3674], ["C", 0.6667, 0.1667, 0.3674], ["C", 0.8333, 0.5, 0.3674], ["C", 0.0, 0.8333, 0.3674], ["C", 0.0, 0.3333, 0.3674], ["H", 0.1667, 0.6667, 0.3438], ["H", 0.3333, 0.0, 0.3438], ["H", 0.1667, 0.1667, 0.3438], ["H", 0.3333, 0.5, 0.3438], ["H", 0.5, 0.8333, 0.3438], ["H", 0.5, 0.3333, 0.3438], ["H", 0.6667, 0.6667, 0.3438], ["H", 0.8333, 0.0, 0.3438], ["H", 0.6667, 0.1667, 0.3438], ["H", 0.8333, 0.5, 0.3438], ["H", 0.0, 0.8333, 0.3438], ["H", 0.0, 0.3333, 0.3438], ["Si", 0.0038, 0.5072, 0.0], ["Si", 0.1737, 0.8392, 0.9999], ["Si", 0.0029, 0.0065, 0.9984], ["Si", 0.164, 0.3384, 0.0014], ["Si", 0.3348, 0.6673, 0.9998], ["Si", 0.3379, 0.1707, 0.9979], ["Si", 0.4947, 0.5, 0.0021], ["Si", 0.6685, 0.8297, 0.9991], ["Si", 0.5077, 0.0083, 0.9981], ["Si", 0.6705, 0.3471, 0.9991], ["Si", 0.8452, 0.6747, 0.0014], ["Si", 0.8372, 0.1754, 0.0002], ["C", 0.1707, 0.6721, 0.014], ["C", 0.3401, 0.0059, 0.0127], ["C", 0.1702, 0.171, 0.0127], ["C", 0.3316, 0.5027, 0.0154], ["C", 0.5043, 0.8378, 0.0124], ["C", 0.5001, 0.3353, 0.014], ["C", 0.6698, 0.6663, 0.0137], ["C", 0.8336, 0.0028, 0.0125], ["C", 0.6696, 0.1755, 0.0126], ["C", 0.8374, 0.5056, 0.0144], ["C", 0.008, 0.8427, 0.014], ["C", 0.9998, 0.3383, 0.0149], ["Si", 0.1673, 0.6676, 0.0553], ["Si", 0.3348, 0.0013, 0.0548], ["Si", 0.1675, 0.167, 0.0548], ["Si", 0.3326, 0.5004, 0.056], ["Si", 0.5008, 0.8345, 0.0547], ["Si", 0.4997, 0.333, 0.0553], ["Si", 0.6673, 0.6667, 0.0554], ["Si", 0.8333, 0.0004, 0.0548], ["Si", 0.6668, 0.1682, 0.0548], ["Si", 0.8338, 0.5005, 0.0555], ["Si", 0.0017, 0.8353, 0.0554], ["Si", 0.9997, 0.3341, 0.0558], ["C", 0.1667, 0.5, 0.0691], ["C", 0.3333, 0.8333, 0.0691], ["C", 0.1667, 1.0, 0.0691], ["C", 0.3333, 0.3333, 0.0691], ["C", 0.5, 0.6667, 0.0691], ["C", 0.5, 0.1667, 0.0691], ["C", 0.6667, 0.5, 0.0691], ["C", 0.8333, 0.8333, 0.0691], ["C", 0.6667, 1.0, 0.0691], ["C", 0.8333, 0.3333, 0.0691], ["C", 0.0, 0.6667, 0.0691], ["C", 0.0, 0.1667, 0.0691], ["Si", 0.1667, 0.5, 0.1108], ["Si", 0.3333, 0.8333, 0.1108], ["Si", 0.1667, 1.0, 0.1108], ["Si", 0.3333, 0.3333, 0.1108], ["Si", 0.5, 0.6667, 0.1108], ["Si", 0.5, 0.1667, 0.1108], ["Si", 0.6667, 0.5, 0.1108], ["Si", 0.8333, 0.8333, 0.1108], ["Si", 0.6667, 1.0, 0.1108], ["Si", 0.8333, 0.3333, 0.1108], ["Si", 0.0, 0.6667, 0.1108], ["Si", 0.0, 0.1667, 0.1108], ["C", 0.1667, 0.6667, 0.1246], ["C", 0.3333, 0.0, 0.1246], ["C", 0.1667, 0.1667, 0.1246], ["C", 0.3333, 0.5, 0.1246], ["C", 0.5, 0.8333, 0.1246], ["C", 0.5, 0.3333, 0.1246], ["C", 0.6667, 0.6667, 0.1246], ["C", 0.8333, 0.0, 0.1246], ["C", 0.6667, 0.1667, 0.1246], ["C", 0.8333, 0.5, 0.1246], ["C", 0.0, 0.8333, 0.1246], ["C", 0.0, 0.3333, 0.1246], ["Si", 0.1667, 0.6667, 0.1662], ["Si", 0.3333, 0.0, 0.1662], ["Si", 0.1667, 0.1667, 0.1662], ["Si", 0.3333, 0.5, 0.1662], ["Si", 0.5, 0.8333, 0.1662], ["Si", 0.5, 0.3333, 0.1662], ["Si", 0.6667, 0.6667, 0.1662], ["Si", 0.8333, 0.0, 0.1662], ["Si", 0.6667, 0.1667, 0.1662], ["Si", 0.8333, 0.5, 0.1662], ["Si", 0.0, 0.8333, 0.1662], ["Si", 0.0, 0.3333, 0.1662], ["C", 1.0, 0.5, 0.1799], ["C", 0.1667, 0.8333, 0.1799], ["C", 0.0, 0.0, 0.1799], ["C", 0.1667, 0.3333, 0.1799], ["C", 0.3333, 0.6667, 0.1799], ["C", 0.3333, 0.1667, 0.1799], ["C", 0.5, 0.5, 0.1799], ["C", 0.6667, 0.8333, 0.1799], ["C", 0.5, 1.0, 0.1799], ["C", 0.6667, 0.3333, 0.1799], ["C", 0.8333, 0.6667, 0.1799], ["C", 0.8333, 0.1667, 0.1799], ["Si", 1.0, 0.5, 0.2215], ["Si", 0.1667, 0.8333, 0.2215], ["Si", 0.0, 0.0, 0.2215], ["Si", 0.1667, 0.3333, 0.2215], ["Si", 0.3333, 0.6667, 0.2215], ["Si", 0.3333, 0.1667, 0.2215], ["Si", 0.5, 0.5, 0.2215], ["Si", 0.6667, 0.8333, 0.2215], ["Si", 0.5, 1.0, 0.2215], ["Si", 0.6667, 0.3333, 0.2215], ["Si", 0.8333, 0.6667, 0.2215], ["Si", 0.8333, 0.1667, 0.2215], ["C", 0.1667, 0.6667, 0.2354], ["C", 0.3333, 0.0, 0.2354], ["C", 0.1667, 0.1667, 0.2354], ["C", 0.3333, 0.5, 0.2354], ["C", 0.5, 0.8333, 0.2354], ["C", 0.5, 0.3333, 0.2354], ["C", 0.6667, 0.6667, 0.2354], ["C", 0.8333, 0.0, 0.2354], ["C", 0.6667, 0.1667, 0.2354], ["C", 0.8333, 0.5, 0.2354], ["C", 0.0, 0.8333, 0.2354], ["C", 0.0, 0.3333, 0.2354], ["H", 0.1667, 0.6667, 0.2589], ["H", 0.3333, 0.0, 0.2589], ["H", 0.1667, 0.1667, 0.2589], ["H", 0.3333, 0.5, 0.2589], ["H", 0.5, 0.8333, 0.2589], ["H", 0.5, 0.3333, 0.2589], ["H", 0.6667, 0.6667, 0.2589], ["H", 0.8333, 0.0, 0.2589], ["H", 0.6667, 0.1667, 0.2589], ["H", 0.8333, 0.5, 0.2589], ["H", 0.0, 0.8333, 0.2589], ["H", 0.0, 0.3333, 0.2589], ["O", 0.0135, 0.5056, 0.6393], ["O", 0.6611, 0.0938, 0.8398], ["O", 0.3292, 0.6593, 0.6361], ["Ho", 0.6395, 0.9211, 0.8651], ["Ho", 0.9893, 0.3636, 0.9333], ["O", 0.3007, 0.294, 0.7442], ["O", 0.735, 0.5418, 0.7454], ["O", 0.5295, 0.9198, 0.9058], ["O", 0.2364, 0.4618, 0.79], ["O", 0.0753, 0.0003, 0.7782], ["O", 0.8327, 0.7371, 0.9065], ["O", 0.7665, 0.3462, 0.8082], ["O", 0.8355, 0.0556, 0.8959], ["Ho", 0.7746, 0.3249, 0.8581], ["O", 0.4296, 0.7274, 0.8468], ["O", 0.1503, 0.3428, 0.9658], ["O", 0.4509, 0.669, 0.747], ["O", 0.1998, 0.8083, 0.7442], ["Ho", 0.0468, 0.1485, 0.8753], ["Ho", 0.4783, 0.6649, 0.6695], ["O", 0.5278, 0.3169, 0.784], ["Ho", 0.1981, 0.6862, 0.669], ["Ho", 0.5669, 0.161, 0.6672], ["O", 0.8317, 0.1584, 0.6414], ["O", 0.1435, 0.8126, 0.8422], ["Ho", 0.6732, 0.6031, 0.9406], ["O", 0.5153, 0.4193, 0.9121], ["O", 0.206, 0.07, 0.6929], ["Ho", 0.924, 0.7675, 0.8635], ["Ho", 0.8099, 0.1897, 0.7337], ["Ho", 0.0292, 0.8622, 0.9343], ["Ho", 0.5665, 0.1264, 0.7972], ["Ho", 0.3023, 0.0523, 0.8582], ["Ho", 0.7392, 0.5153, 0.6737], ["O", 0.5186, 0.226, 0.8737], ["O", 0.984, 0.1808, 0.7049], ["O", 0.9068, 0.8816, 0.7077], ["O", 0.8766, 0.1652, 0.7801], ["O", 0.4239, 0.8748, 0.7875], ["O", 0.1128, 0.9925, 0.8899], ["O", 0.3444, 0.0768, 0.8116], ["Ho", 0.5333, 0.3213, 0.7369], ["O", 0.8664, 0.6887, 0.9656], ["O", 0.6695, 0.8094, 0.9627], ["Ho", 0.2425, 0.4677, 0.7387], ["O", 0.5032, 0.9912, 0.6375], ["O", 0.1656, 0.7144, 0.902], ["O", 0.4989, 0.4985, 0.8181], ["Ho", 0.9972, 0.34, 0.6699], ["O", 0.1732, 0.8319, 0.6383], ["Ho", 0.9929, 0.4089, 0.7965], ["Ho", 0.8781, 0.9759, 0.7978], ["O", 0.4842, 0.488, 0.6403], ["O", 0.0161, 0.4358, 0.8467], ["O", 0.6872, 0.9509, 0.7184], ["Ho", 0.4406, 0.877, 0.7367], ["O", 0.3471, 0.1774, 0.9611], ["Ho", 0.0406, 0.8693, 0.67], ["O", 0.1578, 0.3168, 0.6396], ["O", 0.6771, 0.3451, 0.6382], ["O", 0.8749, 0.9311, 0.8446], ["Ho", 0.1895, 0.8598, 0.7911], ["O", 0.5198, 0.0172, 0.9611], ["O", 0.1479, 0.3291, 0.9052], ["O", 0.5176, 0.3168, 0.6895], ["O", 0.7496, 0.5368, 0.8509], ["O", 0.1855, 0.8474, 0.9636], ["O", 0.7041, 0.7645, 0.7854], ["Ho", 0.3048, 0.334, 0.9377], ["O", 0.8413, 0.1857, 0.9638], ["O", 0.2311, 0.4936, 0.6901], ["O", 0.3358, 0.6615, 0.9642], ["Ho", 0.4552, 0.6729, 0.7993], ["O", 0.5747, 0.1327, 0.7451], ["Ho", 0.0935, 0.0755, 0.7302], ["Ho", 0.8113, 0.9829, 0.6747], ["O", 0.6265, 0.6245, 0.6944], ["O", 0.0058, 0.5126, 0.9647], ["Ho", 0.7172, 0.9972, 0.9363], ["Ho", 0.693, 0.7423, 0.7345], ["Ho", 0.5079, 0.423, 0.8634], ["O", 0.3566, 0.1615, 0.638], ["O", 0.6599, 0.8303, 0.6409], ["Ho", 0.3348, 0.8095, 0.9351], ["O", 0.9842, 0.9948, 0.6408], ["O", 0.4004, 0.8083, 0.6914], ["O", 0.4751, 0.4963, 0.9665], ["O", 0.6684, 0.3743, 0.9633], ["Ho", 0.3214, 0.2874, 0.7989], ["Ho", 0.721, 0.5251, 0.7982], ["Ho", 0.3114, 0.2816, 0.6685], ["O", 0.0127, 0.4317, 0.7454], ["Ho", 0.9809, 0.6179, 0.739], ["O", 0.9859, 0.6502, 0.6907], ["Ho", 0.5737, 0.2351, 0.9261], ["Ho", 0.199, 0.6509, 0.86], ["O", 0.9833, 0.6291, 0.7889], ["O", 0.844, 0.6794, 0.64], ["O", 0.7813, 0.2942, 0.6932], ["O", 0.0009, 0.0067, 0.9623], ["O", 0.2692, 0.2395, 0.8488], ["O", 0.7843, 0.3067, 0.9077]]}, "structure_after_r2scan": {"lattice_angstrom": [[9.228, 5.328, 0.0], [-9.228, 5.328, 0.0], [0.0, 0.0, 45.464]], "sites_fractional": [["Si", 0.0006, 0.4979, 0.6035], ["Si", 0.1671, 0.8304, 0.6027], ["Si", 0.995, 0.9964, 0.6043], ["Si", 0.1633, 0.3271, 0.6039], ["Si", 0.3295, 0.6615, 0.601], ["Si", 0.3362, 0.1607, 0.6023], ["Si", 0.4946, 0.4931, 0.6041], ["Si", 0.6613, 0.8276, 0.6041], ["Si", 0.498, 0.9933, 0.6026], ["Si", 0.6676, 0.3335, 0.6023], ["Si", 0.8327, 0.6662, 0.6039], ["Si", 0.8298, 0.1612, 0.6043], ["C", 0.164, 0.6637, 0.5885], ["C", 0.3325, 0.9949, 0.5885], ["C", 0.1655, 0.1614, 0.5904], ["C", 0.3298, 0.4937, 0.5892], ["C", 0.4985, 0.8282, 0.5886], ["C", 0.4996, 0.3311, 0.589], ["C", 0.6634, 0.6621, 0.5905], ["C", 0.8292, 0.9954, 0.5902], ["C", 0.666, 0.1646, 0.5897], ["C", 0.8346, 0.5003, 0.5897], ["C", 0.9992, 0.8323, 0.59], ["C", 0.9972, 0.3286, 0.5901], ["Si", 0.1658, 0.6661, 0.5472], ["Si", 0.3331, 0.9989, 0.5473], ["Si", 0.1662, 0.1655, 0.548], ["Si", 0.3327, 0.4984, 0.5476], ["Si", 0.5002, 0.8326, 0.5473], ["Si", 0.5, 0.3333, 0.5475], ["Si", 0.6657, 0.6657, 0.5481], ["Si", 0.8323, 0.9991, 0.548], ["Si", 0.6669, 0.1664, 0.5478], ["Si", 0.8338, 0.5004, 0.5478], ["Si", 0.9999, 0.8334, 0.5479], ["Si", 0.9993, 0.3324, 0.548], ["C", 0.1667, 0.5, 0.5337], ["C", 0.3333, 0.8333, 0.5337], ["C", 0.1667, 1.0, 0.5337], ["C", 0.3333, 0.3333, 0.5337], ["C", 0.5, 0.6667, 0.5337], ["C", 0.5, 0.1667, 0.5337], ["C", 0.6667, 0.5, 0.5337], ["C", 0.8333, 0.8333, 0.5337], ["C", 0.6667, 1.0, 0.5337], ["C", 0.8333, 0.3333, 0.5337], ["C", 0.0, 0.6667, 0.5337], ["C", 0.0, 0.1667, 0.5337], ["Si", 0.1667, 0.5, 0.492], ["Si", 0.3333, 0.8333, 0.492], ["Si", 0.1667, 1.0, 0.492], ["Si", 0.3333, 0.3333, 0.492], ["Si", 0.5, 0.6667, 0.492], ["Si", 0.5, 0.1667, 0.492], ["Si", 0.6667, 0.5, 0.492], ["Si", 0.8333, 0.8333, 0.492], ["Si", 0.6667, 1.0, 0.492], ["Si", 0.8333, 0.3333, 0.492], ["Si", 0.0, 0.6667, 0.492], ["Si", 0.0, 0.1667, 0.492], ["C", 0.1667, 0.6667, 0.4781], ["C", 0.3333, 0.0, 0.4781], ["C", 0.1667, 0.1667, 0.4781], ["C", 0.3333, 0.5, 0.4781], ["C", 0.5, 0.8333, 0.4781], ["C", 0.5, 0.3333, 0.4781], ["C", 0.6667, 0.6667, 0.4781], ["C", 0.8333, 0.0, 0.4781], ["C", 0.6667, 0.1667, 0.4781], ["C", 0.8333, 0.5, 0.4781], ["C", 0.0, 0.8333, 0.4781], ["C", 0.0, 0.3333, 0.4781], ["Si", 0.1667, 0.6667, 0.4366], ["Si", 0.3333, 0.0, 0.4366], ["Si", 0.1667, 0.1667, 0.4366], ["Si", 0.3333, 0.5, 0.4366], ["Si", 0.5, 0.8333, 0.4366], ["Si", 0.5, 0.3333, 0.4366], ["Si", 0.6667, 0.6667, 0.4366], ["Si", 0.8333, 0.0, 0.4366], ["Si", 0.6667, 0.1667, 0.4366], ["Si", 0.8333, 0.5, 0.4366], ["Si", 0.0, 0.8333, 0.4366], ["Si", 0.0, 0.3333, 0.4366], ["C", 1.0, 0.5, 0.4229], ["C", 0.1667, 0.8333, 0.4229], ["C", 0.0, 0.0, 0.4229], ["C", 0.1667, 0.3333, 0.4229], ["C", 0.3333, 0.6667, 0.4229], ["C", 0.3333, 0.1667, 0.4229], ["C", 0.5, 0.5, 0.4229], ["C", 0.6667, 0.8333, 0.4229], ["C", 0.5, 1.0, 0.4229], ["C", 0.6667, 0.3333, 0.4229], ["C", 0.8333, 0.6667, 0.4229], ["C", 0.8333, 0.1667, 0.4229], ["Si", 1.0, 0.5, 0.3812], ["Si", 0.1667, 0.8333, 0.3812], ["Si", 0.0, 0.0, 0.3812], ["Si", 0.1667, 0.3333, 0.3812], ["Si", 0.3333, 0.6667, 0.3812], ["Si", 0.3333, 0.1667, 0.3812], ["Si", 0.5, 0.5, 0.3812], ["Si", 0.6667, 0.8333, 0.3812], ["Si", 0.5, 1.0, 0.3812], ["Si", 0.6667, 0.3333, 0.3812], ["Si", 0.8333, 0.6667, 0.3812], ["Si", 0.8333, 0.1667, 0.3812], ["C", 0.1667, 0.6667, 0.3674], ["C", 0.3333, 0.0, 0.3674], ["C", 0.1667, 0.1667, 0.3674], ["C", 0.3333, 0.5, 0.3674], ["C", 0.5, 0.8333, 0.3674], ["C", 0.5, 0.3333, 0.3674], ["C", 0.6667, 0.6667, 0.3674], ["C", 0.8333, 0.0, 0.3674], ["C", 0.6667, 0.1667, 0.3674], ["C", 0.8333, 0.5, 0.3674], ["C", 0.0, 0.8333, 0.3674], ["C", 0.0, 0.3333, 0.3674], ["H", 0.1667, 0.6667, 0.3438], ["H", 0.3333, 0.0, 0.3438], ["H", 0.1667, 0.1667, 0.3438], ["H", 0.3333, 0.5, 0.3438], ["H", 0.5, 0.8333, 0.3438], ["H", 0.5, 0.3333, 0.3438], ["H", 0.6667, 0.6667, 0.3438], ["H", 0.8333, 0.0, 0.3438], ["H", 0.6667, 0.1667, 0.3438], ["H", 0.8333, 0.5, 0.3438], ["H", 0.0, 0.8333, 0.3438], ["H", 0.0, 0.3333, 0.3438], ["Si", 0.0012, 0.5058, 0.9995], ["Si", 0.1689, 0.8364, 0.9993], ["Si", 0.0014, 0.0073, 0.9988], ["Si", 0.1636, 0.3404, 0.0008], ["Si", 0.3359, 0.669, 0.0001], ["Si", 0.3362, 0.1685, 0.9981], ["Si", 0.494, 0.5, 0.0007], ["Si", 0.6679, 0.8324, 0.9987], ["Si", 0.5046, 0.005, 0.9983], ["Si", 0.6681, 0.3417, 0.9987], ["Si", 0.8388, 0.6727, 0.0017], ["Si", 0.8368, 0.1738, 0.9993], ["C", 0.1689, 0.671, 0.0135], ["C", 0.3364, 0.0028, 0.0123], ["C", 0.1698, 0.1722, 0.0124], ["C", 0.332, 0.5029, 0.0147], ["C", 0.5035, 0.8378, 0.0128], ["C", 0.4997, 0.335, 0.0132], ["C", 0.6664, 0.6668, 0.0134], ["C", 0.8334, 0.0033, 0.0127], ["C", 0.6684, 0.1729, 0.0122], ["C", 0.8342, 0.5036, 0.0139], ["C", 0.0047, 0.841, 0.0136], ["C", 0.9985, 0.3377, 0.0144], ["Si", 0.167, 0.6674, 0.0551], ["Si", 0.334, 0.0004, 0.0547], ["Si", 0.1675, 0.1675, 0.0547], ["Si", 0.3328, 0.5004, 0.0557], ["Si", 0.5009, 0.8345, 0.0548], ["Si", 0.4997, 0.3332, 0.055], ["Si", 0.6662, 0.6665, 0.0552], ["Si", 0.8331, 0.0004, 0.0547], ["Si", 0.6669, 0.1678, 0.0546], ["Si", 0.8331, 0.4999, 0.0553], ["Si", 0.0013, 0.8351, 0.0552], ["Si", 0.9994, 0.3339, 0.0555], ["C", 0.1667, 0.5, 0.0691], ["C", 0.3333, 0.8333, 0.0691], ["C", 0.1667, 1.0, 0.0691], ["C", 0.3333, 0.3333, 0.0691], ["C", 0.5, 0.6667, 0.0691], ["C", 0.5, 0.1667, 0.0691], ["C", 0.6667, 0.5, 0.0691], ["C", 0.8333, 0.8333, 0.0691], ["C", 0.6667, 1.0, 0.0691], ["C", 0.8333, 0.3333, 0.0691], ["C", 0.0, 0.6667, 0.0691], ["C", 0.0, 0.1667, 0.0691], ["Si", 0.1667, 0.5, 0.1108], ["Si", 0.3333, 0.8333, 0.1108], ["Si", 0.1667, 1.0, 0.1108], ["Si", 0.3333, 0.3333, 0.1108], ["Si", 0.5, 0.6667, 0.1108], ["Si", 0.5, 0.1667, 0.1108], ["Si", 0.6667, 0.5, 0.1108], ["Si", 0.8333, 0.8333, 0.1108], ["Si", 0.6667, 1.0, 0.1108], ["Si", 0.8333, 0.3333, 0.1108], ["Si", 0.0, 0.6667, 0.1108], ["Si", 0.0, 0.1667, 0.1108], ["C", 0.1667, 0.6667, 0.1246], ["C", 0.3333, 0.0, 0.1246], ["C", 0.1667, 0.1667, 0.1246], ["C", 0.3333, 0.5, 0.1246], ["C", 0.5, 0.8333, 0.1246], ["C", 0.5, 0.3333, 0.1246], ["C", 0.6667, 0.6667, 0.1246], ["C", 0.8333, 0.0, 0.1246], ["C", 0.6667, 0.1667, 0.1246], ["C", 0.8333, 0.5, 0.1246], ["C", 0.0, 0.8333, 0.1246], ["C", 0.0, 0.3333, 0.1246], ["Si", 0.1667, 0.6667, 0.1662], ["Si", 0.3333, 0.0, 0.1662], ["Si", 0.1667, 0.1667, 0.1662], ["Si", 0.3333, 0.5, 0.1662], ["Si", 0.5, 0.8333, 0.1662], ["Si", 0.5, 0.3333, 0.1662], ["Si", 0.6667, 0.6667, 0.1662], ["Si", 0.8333, 0.0, 0.1662], ["Si", 0.6667, 0.1667, 0.1662], ["Si", 0.8333, 0.5, 0.1662], ["Si", 0.0, 0.8333, 0.1662], ["Si", 0.0, 0.3333, 0.1662], ["C", 1.0, 0.5, 0.1799], ["C", 0.1667, 0.8333, 0.1799], ["C", 0.0, 0.0, 0.1799], ["C", 0.1667, 0.3333, 0.1799], ["C", 0.3333, 0.6667, 0.1799], ["C", 0.3333, 0.1667, 0.1799], ["C", 0.5, 0.5, 0.1799], ["C", 0.6667, 0.8333, 0.1799], ["C", 0.5, 1.0, 0.1799], ["C", 0.6667, 0.3333, 0.1799], ["C", 0.8333, 0.6667, 0.1799], ["C", 0.8333, 0.1667, 0.1799], ["Si", 1.0, 0.5, 0.2215], ["Si", 0.1667, 0.8333, 0.2215], ["Si", 0.0, 0.0, 0.2215], ["Si", 0.1667, 0.3333, 0.2215], ["Si", 0.3333, 0.6667, 0.2215], ["Si", 0.3333, 0.1667, 0.2215], ["Si", 0.5, 0.5, 0.2215], ["Si", 0.6667, 0.8333, 0.2215], ["Si", 0.5, 1.0, 0.2215], ["Si", 0.6667, 0.3333, 0.2215], ["Si", 0.8333, 0.6667, 0.2215], ["Si", 0.8333, 0.1667, 0.2215], ["C", 0.1667, 0.6667, 0.2354], ["C", 0.3333, 0.0, 0.2354], ["C", 0.1667, 0.1667, 0.2354], ["C", 0.3333, 0.5, 0.2354], ["C", 0.5, 0.8333, 0.2354], ["C", 0.5, 0.3333, 0.2354], ["C", 0.6667, 0.6667, 0.2354], ["C", 0.8333, 0.0, 0.2354], ["C", 0.6667, 0.1667, 0.2354], ["C", 0.8333, 0.5, 0.2354], ["C", 0.0, 0.8333, 0.2354], ["C", 0.0, 0.3333, 0.2354], ["H", 0.1667, 0.6667, 0.2589], ["H", 0.3333, 0.0, 0.2589], ["H", 0.1667, 0.1667, 0.2589], ["H", 0.3333, 0.5, 0.2589], ["H", 0.5, 0.8333, 0.2589], ["H", 0.5, 0.3333, 0.2589], ["H", 0.6667, 0.6667, 0.2589], ["H", 0.8333, 0.0, 0.2589], ["H", 0.6667, 0.1667, 0.2589], ["H", 0.8333, 0.5, 0.2589], ["H", 0.0, 0.8333, 0.2589], ["H", 0.0, 0.3333, 0.2589], ["O", 0.0109, 0.4994, 0.6398], ["O", 0.6456, 0.0675, 0.8379], ["O", 0.3223, 0.6555, 0.6366], ["Ho", 0.5917, 0.9004, 0.8675], ["Ho", 0.9952, 0.3707, 0.9318], ["O", 0.2838, 0.2783, 0.7455], ["O", 0.7173, 0.5161, 0.746], ["O", 0.4938, 0.9369, 0.9053], ["O", 0.2259, 0.4508, 0.7905], ["O", 0.0422, 0.938, 0.7721], ["O", 0.8298, 0.6969, 0.9061], ["O", 0.7488, 0.3148, 0.806], ["O", 0.7956, 0.9893, 0.893], ["Ho", 0.7546, 0.2931, 0.857], ["O", 0.4142, 0.6973, 0.8478], ["O", 0.1529, 0.3505, 0.965], ["O", 0.4419, 0.652, 0.7476], ["O", 0.1898, 0.7628, 0.7451], ["Ho", 0.0228, 0.1048, 0.876], ["Ho", 0.4708, 0.659, 0.6689], ["O", 0.5078, 0.2928, 0.7848], ["Ho", 0.1894, 0.6775, 0.6697], ["Ho", 0.5634, 0.159, 0.6667], ["O", 0.8298, 0.1539, 0.6413], ["O", 0.1377, 0.7756, 0.8453], ["Ho", 0.6706, 0.5529, 0.9392], ["O", 0.4974, 0.3795, 0.9109], ["O", 0.1924, 0.0594, 0.6931], ["Ho", 0.919, 0.7358, 0.8633], ["Ho", 0.7979, 0.1696, 0.7339], ["Ho", 0.0043, 0.8535, 0.9363], ["Ho", 0.5382, 0.1008, 0.7974], ["Ho", 0.281, 0.027, 0.8565], ["Ho", 0.725, 0.5119, 0.6732], ["O", 0.5034, 0.1986, 0.8677], ["O", 0.9693, 0.1659, 0.7043], ["O", 0.8922, 0.8703, 0.7059], ["O", 0.8962, 0.1454, 0.7779], ["O", 0.4108, 0.8532, 0.7884], ["O", 0.1022, 0.9606, 0.8911], ["O", 0.3116, 0.0455, 0.8097], ["Ho", 0.5178, 0.3001, 0.7375], ["O", 0.8524, 0.6829, 0.9659], ["O", 0.6715, 0.8248, 0.9624], ["Ho", 0.23, 0.4554, 0.7395], ["O", 0.5015, 0.9884, 0.6379], ["O", 0.1533, 0.6099, 0.905], ["O", 0.4837, 0.4766, 0.818], ["Ho", 0.9898, 0.3313, 0.6699], ["O", 0.1675, 0.8254, 0.6391], ["Ho", 0.9755, 0.3787, 0.7959], ["Ho", 0.8756, 0.9462, 0.7967], ["O", 0.4819, 0.4835, 0.6408], ["O", 0.9931, 0.3977, 0.8453], ["O", 0.6777, 0.9335, 0.7205], ["Ho", 0.4334, 0.8565, 0.7373], ["O", 0.3443, 0.1696, 0.9611], ["Ho", 0.0282, 0.8575, 0.6696], ["O", 0.1553, 0.3133, 0.6402], ["O", 0.6739, 0.3424, 0.6387], ["O", 0.9194, 0.9164, 0.841], ["Ho", 0.1698, 0.8242, 0.7904], ["O", 0.5142, 0.0115, 0.9611], ["O", 0.1206, 0.2804, 0.9064], ["O", 0.5083, 0.3079, 0.6902], ["O", 0.7347, 0.5055, 0.8497], ["O", 0.1711, 0.8386, 0.9622], ["O", 0.6884, 0.7425, 0.7859], ["Ho", 0.2934, 0.3155, 0.9381], ["O", 0.8422, 0.182, 0.9628], ["O", 0.2165, 0.4858, 0.6912], ["O", 0.3425, 0.6679, 0.9644], ["Ho", 0.4466, 0.6551, 0.7995], ["O", 0.5616, 0.1129, 0.7467], ["Ho", 0.075, 0.0621, 0.7295], ["Ho", 0.8036, 0.9765, 0.674], ["O", 0.6131, 0.6134, 0.695], ["O", 0.0011, 0.5109, 0.9641], ["Ho", 0.7051, 0.9997, 0.9356], ["Ho", 0.684, 0.7293, 0.7346], ["Ho", 0.4933, 0.3926, 0.8628], ["O", 0.3536, 0.1581, 0.6382], ["O", 0.6527, 0.8224, 0.6411], ["Ho", 0.3044, 0.7835, 0.9346], ["O", 0.9782, 0.9891, 0.6412], ["O", 0.394, 0.7972, 0.6918], ["O", 0.4773, 0.4913, 0.9645], ["O", 0.6629, 0.3559, 0.9618], ["Ho", 0.3079, 0.2763, 0.7995], ["Ho", 0.7065, 0.4967, 0.7981], ["Ho", 0.3037, 0.2709, 0.6683], ["O", 0.9952, 0.4091, 0.7455], ["Ho", 0.9638, 0.5921, 0.739], ["O", 0.971, 0.637, 0.6912], ["Ho", 0.5508, 0.1957, 0.9269], ["Ho", 0.1815, 0.602, 0.8598], ["O", 0.9635, 0.6013, 0.7891], ["O", 0.8373, 0.6748, 0.6402], ["O", 0.7694, 0.2693, 0.6938], ["O", 0.0023, 0.0122, 0.9625], ["O", 0.2509, 0.2143, 0.8486], ["O", 0.7638, 0.2638, 0.907]]}, "definitions": "The barrier for holes is the channel's valence edge less the insulator's, and that for electrons is the insulator's conduction edge less the channel's. By our own rule, the glass's valence edge passes over one filled level for every 20 anions, which in oxides usually puts it 0.2 to 0.7 eV under the highest, and with nitrogen can put it further. Its conduction edge passes over up to as many empty levels that are spread over fewer than ten atoms.", "notes_on_the_results": {"caveats": ["Half or more of this design's stacks partly crystallised, so its mean barriers aren't those of a wholly amorphous insulator."]}, "run_times": ["r²SCAN and HSE06 on the channel's crystal in our DFT code (8 atoms): 8 s on 16 vCPUs (Intel Xeon).", "melt, quench and vibrations of the glass with PET-MAD, 6 runs (95 atoms): 888 to 1,069 s each on 4 vCPUs (Intel Xeon).", "r²SCAN relaxation of the glass in our DFT code, 6 runs (95 atoms): 86 to 418 s each on 16 vCPUs (AMD EPYC).", "levels of the glass in our DFT code, once with HSE06 and twice with dielectric-dependent PBE0, 6 runs (95 atoms): 182 to 625 s each on 16 vCPUs (AMD EPYC, Intel Xeon).", "melt and quench of the insulator on the channel with PET-MAD, 10 runs (270 atoms): 905 to 1,355 s each on 16 vCPUs (AMD EPYC, Intel Xeon).", "r²SCAN relaxation of the stack in our DFT code, 10 runs (366 atoms): 257 to 642 s each on 16 vCPUs (AMD EPYC, Intel Xeon)."]}